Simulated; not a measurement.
{"formula": "Cu2ZnSiTeS3", "space_group": "Cm", "property": "point defect", "of": {"defect": "S vacancy", "site": ["S", "2a", 0.8618, 0, 0.7052]}, "method": {"name": "HSE06 supercell at one k-point, with the atoms held where r²SCAN left them after a search in PBEsol, and corrected for its size", "program": "VASP 6.6.1, with our DFT code for the band gap and the permittivities, and pydefect 0.10.1 for the correction", "known_error": "Seven anion vacancies' levels were 0.5 eV from measured ones on average."}, "notes": ["VASP then ran HSE06 on one of the defect's structures and on the perfect cell, with the atoms held. Those are the states that were stable in r²SCAN or might become so, and the hybrid hasn't tested any other charge. The valence-band top is the perfect cell's highest level, moved by r²SCAN's step from its k-point to the true top, and the gap of 1.8 eV is HSE06's by our DFT code. These values leave out spin–orbit coupling, which hardly changes the ground state's gap.", "The remaining notes are on the crystal's structure and ground state.", "r²SCAN puts Cu's and Ag's filled d levels too high, so such a compound's gap is typically 0.6 to 1.1 eV too narrow, and can close."], "caution": "Some of these results are doubtful; see the notes after them.", "structure": {"cell": {"a": 7.723, "b": 7.565, "c": 6.612, "beta": 124.77}, "sites": [["Cu", "4b", 0, 0.2187, 0], ["Zn", "2a", 0.4912, 0, 0.46], ["Si", "2a", 0.9632, 0, 0.4617], ["Te", "2a", 0.3554, 0, 0.7403], ["S", "2a", 0.8618, 0, 0.7052], ["S", "4b", 0.3581, 0.2681, 0.2246]], "relaxed_in": "r²SCAN", "starting_structure": "a calculated one from the Open Quantum Materials Database"}, "values": {"host_band_gap_eV": 1.85, "stable_charges": [0], "further_charges_may_be_stable": true, "transition_levels": []}, "ground_state": {"method": "r²SCAN", "program": "our DFT code", "energy_above_hull_meV_per_atom": 50, "magnetic_order": "none"}, "notes_on_the_results": {"notes": ["Charges from +2 to 0 were calculated, in a supercell of 48 atoms whose images lie 10.1 Å apart. There, at one mean-value k-point, away from Γ, VASP relaxed seven defect structures with PBEsol, and then, with r²SCAN, the best at each charge that the defect held. A relaxation stops, often at its first step in the second functional, once it is predicted to gain under 4 meV more in the first or 8 meV in the second, and that gain is counted. One that runs out of steps may have up to 50 meV left. The size correction (after Kumagai and Oba) uses a static permittivity of 9.5 to 10.7 by axis. Of two sites it is on the one that is lowest at a charge of +2, by 0.54 eV in PBEsol. Its other charges were started only there, and on another site its levels may differ.", "The defect seems to be neutral at every Fermi level, with no level found in the gap. No positive state was found to be stable in the gap. No negative state was found to be stable in the gap.", "Counting from the valence-band top, the study from r²SCAN's energies, in the same gap, has no level in the gap.", "At a charge of 0, its nearest Si (at first 2.16 Å away) moves about 0.2 Å inwards, its 2 nearest Cu (at first 2.30 Å away) move about 0.7 Å outwards, and its nearest Zn (at first 2.35 Å away) moves about 0.45 Å inwards.", "No run was made at a negative charge, since the search stops where PBEsol shows no level of the defect's own for more electrons, so such a state isn't ruled out.", "The study in r²SCAN has these doubts, which the hybrid hasn't tested. A separate search, for the crystal's doping limits, found this defect lower, with a formation energy at the valence-band top of 3.03 eV at a charge of −1 and 4.59 eV at −2, though perhaps on another site. So a stable charge or a level may be missing or wrong here."]}, "run_times": {"this_property": ["Our DFT code, r²SCAN single point (8 atoms, 60 k-points): 8 s on 4 vCPUs (AMD EPYC).", "Our DFT code, HSE06 single point with band energies (8 atoms, 100 k-points, bands at 3 k-points): 75 s on 16 vCPUs (AMD EPYC).", "Our DFT code, r²SCAN single point with band energies (8 atoms, 128 k-points, bands at 4 k-points): 14 s on 4 vCPUs (AMD EPYC).", "Our DFT code, r²SCAN DFPT Γ-point phonons, permittivity and Born charges with their ground state (8 atoms, 128 k-points, further k-points of its own for the field's response): 55 s on 16 vCPUs (AMD EPYC).", "pydefect, finite-size charge corrections, 4 runs: 2 s each on 4 vCPUs, summing to 8 s.", "Its runs, timed or not, include those on the perfect crystal, and the semilocal search for the defect's structures."]}}